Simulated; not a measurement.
{"formula": "BaMo6Te8", "space_group": "R-3", "property": "optical response and colour of a metal", "method": {"name": "r²SCAN+rVV10", "program": "dft", "known_error": "In our tests on 21 metals, its reflectance near 633 nm missed the measured one by 4 percentage points in the median, but by 19 to 28 in copper, TiN and AuAl₂, and in an earlier test by 38 in VN."}, "notes": ["The spectrum is that of independent particles, without local fields or spin–orbit coupling. The free electrons' damping isn't calculated, but taken as 0.1 eV. The transitions between bands are smeared by 0.1 eV, and their lifetimes, which would smooth peaks and dips, are left out.", "A reflectance is a flat surface's at normal incidence, and the colour is that of its mirror reflection in daylight. They and ε are means over polarisations. The film is free-standing and has that mean ε, and the sunlight is AM1.5G. The sphere is far smaller than the wavelength, and a value for a range is a mean over photon energy.", "The lowest plasmon is taken as the first energy at which ε₁ rises through zero with an ε₂ under 2, or under 5 if that zero is sharp. The strongest peak of energy loss can lie far higher. Over 8 eV ε₁ often grazes zero, so the plasmon can be many eV wide, and another zero could have counted. Its energy hasn't been tested against measurement."], "values": {"unscreened_plasma_energy_of_free_electrons_eV": 1.12, "least_unscreened_plasma_energy_over_polarisations_eV": 0.88, "polarisation_of_plasmon_and_onset": "across c", "lowest_plasmon_eV": 17.08, "interband_onset_eV": null, "reflectance_percent": {"450 nm": 43, "550 nm": 41, "633 nm": 40, "650 nm": 39}, "permittivity_at_633_nm": {"ε1": 17, "ε2": 7.4}, "interband_ε2": {"0.5 eV": 13, "0.75 eV": 6.5, "1 eV": 8.8, "1.25 eV": 4.9, "1.5 eV": 5.2, "2 eV": 8.1, "3 eV": 16, "5 eV": 9.8}, "colour_CIELAB": {"L*": 70, "a*": -1, "b*": -3, "C*": 3}, "sunlight_absorbed_by_an_opaque_piece_percent": 61, "daylight_through_a_10_nm_film_percent": 32, "width_of_hyperbolic_range_eV": 0.0, "absorption_of_a_small_sphere_in_water_um2_per_um3": {"400 to 700 nm": 6.2, "700 to 1350 nm": 2.8}, "mean_interband_ε2_from_800_to_2500_nm": 6.9}, "structure": {"cell": {"a": 10.194, "c": 13.124}, "sites": [["Ba", "3a", 0, 0, 0], ["Mo", "18f", 0.0069, 0.1556, 0.4155], ["Te", "6c", 0, 0, 0.2484], ["Te", "18f", 0.006, 0.3585, 0.2494]], "relaxed_in": "r²SCAN+rVV10", "starting_structure": "a guess, made by putting other elements into another crystal's structure, and relaxing or resizing it with learned potentials"}, "ground_state": {"method": "r²SCAN+rVV10", "program": "dft", "energy_above_hull_meV_per_atom": 31, "magnetic_order": "none"}, "notes_on_the_results": {"notes": ["The free electrons' plasma energy is 1.12 eV (1.2 across c and 0.9 along c). The plasmon is given for light polarised across c, where the crystal conducts best. That polarisation's ε₁ first rises through zero at 0.16 eV, but with an ε₂ of 73 that is too damped to count as a plasmon. The lowest zero that is sharp, or has little loss, is the plasmon at 17.08 eV.", "Up to 8 eV, the mean ε₂ of the transitions between bands has a local peak of 19 at 3.8 eV. For light polarised across c, the ε₂ of the transitions between bands is already over 1 at 0.3 eV, the lowest energy that is looked at, so no onset is given. A clear window, in which it stays under 1 just above the plasmon, is looked for only where the plasmon lies under 5 eV.", "At 633 nm, depending on the polarisation, it reflects 39% across c and 42% along c, a contrast of 3 points.", "Between 0.5 and 5 eV, a small sphere of it in water absorbs with its most prominent peak at 0.56 eV, where its cross-section for each volume is 3.4 μm² per μm³ and ε is 2.8 + 11i for the polarisation that absorbs most. By 5 eV that cross-section has risen further, to 54. The sphere's plasmon needs ε₁ near −3.5 and a small ε₂.", "From 0.3 eV, the lowest energy that is looked at, to 0.48 eV, ε₁ is negative for one polarisation and positive for another, and that is the widest of several such stretches. But to count as hyperbolic it has to be larger in size than ε₂ in both, and no such range is 0.05 eV wide. Within that stretch it comes nearest at 0.40 eV, where ε is −2.3 + 25i across c and 6.3 + 18i along c.", "The remaining notes are on the crystal's structure and ground state.", "The ground state's Fermi level lies about 0.3 eV below a gap of about 0.7 eV, with 2 holes between them for every 15 atoms.", "Spin–orbit coupling takes the ground state's density of states at the Fermi level from 0.42 to 0.31 per eV per atom."]}, "run_times": {"this_property": ["r²SCAN+rVV10 single point with independent-particle optics (15 atoms, 175 k-points, 254 bands, k·p interpolation between the k-points): 75 s on 16 vCPUs (Intel Xeon)."]}}